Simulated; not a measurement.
{"formula": "RbPb3Br7", "space_group": "C2/m", "property": "refractive index and optical absorption", "method": {"name": "r²SCAN with spin–orbit coupling, by independent particles, with the shift that would give HSE06's gap without the coupling, and without excitons, local fields or phonons", "program": "dft", "known_error": "In our tests it missed 15 measured gaps of compounds of Tl, Pb or Bi by 0.4 eV on average, mostly too low, and eight refractive indices were 4% too high."}, "notes": ["Each transition is smeared by 0.1 eV, which limits how well an onset is placed.", "In our tests on five halides of Tl or Pb, HSE06's gap with the coupling was 0.4 to 1.0 eV narrower than the measured one.", "The remaining notes are on the crystal's structure and ground state.", "Without spin–orbit coupling, the gap in r²SCAN+rVV10 of a halide of Tl or Pb is typically about 10% too narrow.", "With spin–orbit coupling a gap in r²SCAN+rVV10 is usually too narrow, so it needn't be nearer the real one than the gap without."], "values": {"refractive_index_at_long_wavelengths": 2.27, "electronic_permittivity": 5.13, "refractive_index_at_589_nm": 2.45, "refractive_index_at_589_nm_by_polarisation": {"along c": 2.36, "perpendicular to the bc plane": 2.39, "along b": 2.6}, "birefringence_at_long_wavelengths": 0.163, "birefringence_at_589_nm": 0.248, "abbe_number": 7.3, "onset_of_direct_absorption_at_1_per_μm_eV": 2.88, "onset_above_band_gap_eV": 0.05, "onset_of_direct_absorption_at_10_per_μm_eV": 3.05, "direct_absorption_at_589_nm_per_μm": 0, "efficiency_of_an_ideal_solar_cell_0.5_μm_thick_by_direct_absorption_percent": 5.8}, "structure": {"cell": {"a": 9.478, "b": 11.106, "c": 7.329, "beta": 106.29}, "sites": [["Rb", "2a", 0, 0, 0], ["Pb", "2b", 0, 0.5, 0], ["Pb", "4h", 0, 0.2717, 0.5], ["Br", "2c", 0, 0, 0.5], ["Br", "4i", 0.3416, 0, 0.2992], ["Br", "8j", 0.1802, 0.2938, 0.2165]], "relaxed_in": "r²SCAN+rVV10", "starting_structure": "a calculated one from the Alexandria database"}, "ground_state": {"method": "r²SCAN+rVV10", "program": "dft", "energy_above_hull_meV_per_atom": 50, "magnetic_order": "none"}, "notes_on_the_results": {"notes": ["Every transition is moved up by 0.41 eV, which without the coupling would make the least direct gap 3.46 eV, as in HSE06. The coupling narrows r²SCAN's least direct gap by 0.58 eV, to 2.46 eV, which the shift makes 2.88 eV. It narrows r²SCAN's band gap by 0.49 eV, and the same change turns the 3.32 eV in HSE06 into 2.83 eV.", "Some polarisation reaches 1 per μm at 2.88 eV, and at 2.96 eV all of them do, a spread of 0.08 eV. The first polarisation lies along b and the last at 28° from a, 90° apart.", "Up to 10 eV, the mean ε₂, smoothed by 0.1 eV, has peaks of 6.6 at 4.1 eV and 6.2 at 5.0 eV.", "Sunlight (AM1.5G) offers 2.9 mA/cm² above the band gap of 2.83 eV, of which a film 500 nm thick on a mirror, with no reflection at its front, absorbs 2.5. With only the radiative loss of a perfect absorber with that gap, a film's efficiency would be 5.8%.", "Without the coupling, by the same functional and shift, absorption would reach 1 per μm at 3.46 eV, which is 0.14 eV above its band gap of 3.32 eV; the spread between polarisations would be 0.32 eV; the index at 589 nm would be 2.31; the Abbe number would be 12.7; a film's efficiency would be 1.4%."]}, "run_times": {"this_property": ["r²SCAN single point, 2 runs (11 atoms): 12 s (24 k-points) and 28 s (5×5×5 k-mesh) on 4 vCPUs (Intel Xeon).", "r²SCAN single point with band energies, 2 runs (11 atoms, 24 k-points, bands at 69 k-points): 4 to 17 s each on 16 vCPUs.", "HSE06 single point with band energies (11 atoms, 24 k-points, bands at 6 k-points): 31 s on 16 vCPUs (Intel Xeon).", "r²SCAN+SOC single point with band energies (11 atoms, 24 k-points, with a search for the band edges over many further k-points): 46 s on 16 vCPUs (Intel Xeon).", "r²SCAN+SOC single point with independent-particle optics (11 atoms, 45 k-points, 1,215-point k-mesh for the optics, 228 bands): 11 min on 16 vCPUs (Intel Xeon).", "r²SCAN single point with independent-particle optics (11 atoms, 45 k-points, 1,215-point k-mesh for the optics, 114 bands): 2.1 min on 16 vCPUs (Intel Xeon).", "r²SCAN single point with independent-particle optics (11 atoms, 50 k-points, 114 bands, k·p interpolation between the k-points): 80 s on 4 vCPUs (Intel Xeon).", "Together these used 4.2 vCPU-hours."]}}